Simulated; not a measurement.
{"formula": "C6H9ClN2O6P2", "space_group": "P-1", "property": "relaxed structure and formation energy", "method": {"name": "r²SCAN+rVV10", "program": "dft", "known_error": "On molecular and organic crystals with hydrogen in our tests, none with a Hubbard U, it put 14 formation energies 0.1 eV per atom below their measured enthalpies, and made volumes 5% too small, on average. Its competing phases and elements may have used any of our builds. Put on one zero, their energies agreed within 0.13 meV per atom in nine of ten, but about one magnetic run in fifty ended in another state."}, "notes": ["The hull is built from a list of measured and predicted phases of these elements, in the same method. Most of those were relaxed by a learned potential and then loosely by DFT, which in a few left the potential's cell as it was.", "The formation energy leaves out zero-point energy, which matters with so much hydrogen, and in our tests those of compounds rich in N–H bonds lay 0.06 to 0.19 eV per atom below their measured enthalpies.", "An organic compound can lie far above the hull and still keep, since its bonds change only over high barriers.", "The groups are judged by their atoms' distances, and leave out bonds to metals.", "A label such as C1 counts that element's sites, in the structure's order.", "The formation energy is relative to graphite, H₂ molecules, black P (measured enthalpies usually start from red P or else from white P, which lies higher), O₂ molecules, N₂ molecules and Cl₂ molecules.", "Our list of phases has no other structure of this formula, so none was compared.", "The gap in r²SCAN+rVV10 is typically 20 to 30% too narrow, by our tests."], "structure": {"cell": {"a": 7.573, "b": 8.508, "c": 8.99, "alpha": 110.61, "beta": 102.37, "gamma": 94.63}, "sites": [["C", "2i", 0.0546, 0.2838, 0.2515], ["C", "2i", 0.1962, 0.9753, 0.4501], ["C", "2i", 0.1935, 0.1284, 0.4228], ["C", "2i", 0.3175, 0.2711, 0.5433], ["C", "2i", 0.4139, 0.11, 0.7071], ["C", "2i", 0.427, 0.2613, 0.6831], ["H", "2i", 0.003, 0.0185, 0.2004], ["H", "2i", 0.0919, 0.3972, 0.366], ["H", "2i", 0.1852, 0.5099, 0.9547], ["H", "2i", 0.2331, 0.9842, 1.0153], ["H", "2i", 0.2867, 0.8639, 0.6173], ["H", "2i", 0.329, 0.3912, 0.5272], ["H", "2i", 0.4888, 0.0922, 0.8148], ["H", "2i", 0.5109, 0.3111, 0.2537], ["H", "2i", 0.4783, 0.628, 0.2261], ["P", "2i", 0.1858, 0.717, 0.8402], ["P", "2i", 0.2142, 0.309, 0.1299], ["O", "2i", 0.1693, 0.4516, 0.0755], ["O", "2i", 0.2057, 0.5456, 0.8561], ["O", "2i", 0.2082, 0.138, -0.0031], ["O", "2i", 0.2403, 0.8601, 0.0146], ["O", "2i", 0.2955, 0.7437, 0.7267], ["O", "2i", 0.4003, 0.3669, 0.2679], ["N", "2i", 0.0709, 0.1321, 0.2896], ["N", "2i", 0.3004, 0.9731, 0.5895], ["Cl", "2i", 0.0689, 0.7867, 0.3115]], "relaxed_in": "r²SCAN+rVV10", "before_relaxation": {"source": "a measured one from the Crystallography Open Database", "space_group": "P-1", "cell": {"a": 7.667, "b": 8.364, "c": 9.283, "alpha": 109.41, "beta": 105.31, "gamma": 92.39}, "sites": [["C", "2i", 0.0647, 0.2852, 0.2497], ["C", "2i", 0.1965, 0.9731, 0.4593], ["C", "2i", 0.1996, 0.1256, 0.4268], ["C", "2i", 0.3222, 0.2667, 0.5447], ["C", "2i", 0.4073, 0.1049, 0.7153], ["C", "2i", 0.4256, 0.2555, 0.6872], ["H", "2i", 0.0154, 0.0339, 0.2196], ["H", "2i", 0.1051, 0.3843, 0.3534], ["H", "2i", 0.1808, 0.5382, 0.9474], ["H", "2i", 0.224, 0.9463, 0.9982], ["H", "2i", 0.283, 0.8733, 0.6193], ["H", "2i", 0.3342, 0.3713, 0.5264], ["H", "2i", 0.4739, 0.0971, 0.8142], ["H", "2i", 0.4875, 0.3034, 0.2315], ["H", "2i", 0.4911, 0.6486, 0.2348], ["P", "2i", 0.1759, 0.7078, 0.8422], ["P", "2i", 0.2211, 0.3065, 0.1361], ["O", "2i", 0.1847, 0.4597, 0.0885], ["O", "2i", 0.1944, 0.5341, 0.8594], ["O", "2i", 0.2054, 0.14, 0.0007], ["O", "2i", 0.2349, 0.8509, 0.0086], ["O", "2i", 0.2781, 0.7331, 0.7308], ["O", "2i", 0.4062, 0.3464, 0.2712], ["N", "2i", 0.0832, 0.13, 0.2888], ["N", "2i", 0.2939, 0.9692, 0.6006], ["Cl", "2i", 0.0675, 0.7862, 0.3246]]}}, "values": {"formation_energy_eV_per_atom": -0.772, "energy_above_hull_meV_per_atom": 221, "cohesive_energy_eV_per_atom": 4.71, "band_gap_eV": 2.56, "gap_is_direct": false, "least_direct_gap_eV": 2.58, "density_g_per_cm3": 1.93, "volume_Å3_per_atom": 10.04, "magnetic_order": "none", "covalent_groups_of_non_metals_per_formula_unit": {"C6H9ClN2O6P2": 1}, "dimensions_of_bonding": 1, "is_polar": false, "nearest_neighbours_Å": {"H–O": 1.01, "H–N": 1.02, "C–H": 1.08, "C–N": 1.34, "P–O": 1.5, "C–Cl": 1.7}, "neighbours": {"C1": "1 H at 1.10 Å, 1 N at 1.45 Å and 2 P at 1.83 and 1.84 Å", "C2": "1 N at 1.34 Å, 1 C at 1.41 Å (N–C–C 121°) and 1 Cl at 1.70 Å", "C3": "1 N at 1.36 Å and 2 C at 1.41 Å", "C4 and C6": "1 H at 1.08 Å and 2 C at 1.38 to 1.41 Å (C–C–C 120 to 121°)", "C5": "1 H at 1.08 Å, 1 N at 1.34 Å and 1 C at 1.38 Å (N–C–C 119°)", "H1": "1 N at 1.02 Å, facing 1 O at 2.06 Å (N–H···O 155°)", "H2, H6, H7 and H9": "1 C at 1.08 to 1.10 Å", "H3 and H4": "2 O (1 at 1.06 to 1.07 and 1 at 1.37 to 1.40 Å) (173 to 174° apart)", "H5": "1 N at 1.05 Å, facing 1 O at 1.65 Å (N–H···O 160°)", "H8": "1 O at 1.01 Å, facing 1 O at 1.57 Å (O–H···O 166°)", "P1 and P2": "3 O at 1.50 to 1.57 Å and 1 C at 1.83 to 1.84 Å", "O1 and O3": "1 H at 1.37 to 1.40 Å and 1 P at 1.50 to 1.51 Å", "O2, O4 and O6": "1 H at 1.01 to 1.07 Å and 1 P at 1.53 to 1.57 Å", "O5": "1 P at 1.51 Å", "N1 and N2": "1 H at 1.02 to 1.05 Å and 2 C at 1.34 to 1.45 Å (C–N–C 124°)", "Cl": "1 C at 1.70 Å"}, "lowest_mixture_of_other_formulas": [{"formula": "(NH4)4P4O12", "space_group": "Cmce", "share_of_atoms": 0.346, "formation_energy_eV_per_atom": -1.334, "structure_is_from": "the Materials Project"}, {"formula": "NH4Cl", "space_group": "P-43m", "share_of_atoms": 0.231, "formation_energy_eV_per_atom": -0.706, "structure_is_from": "the Materials Project"}, {"formula": "C", "share_of_atoms": 0.231}, {"formula": "HPO3", "space_group": "Pbcm", "share_of_atoms": 0.192, "formation_energy_eV_per_atom": -1.918, "structure_is_from": "our own calculations"}], "energy_above_that_mixture_meV_per_atom": 221}, "measured": ["Measured at 100 K: a = 7.667 Å, b = 8.364 Å, c = 9.283 Å, α = 109.41°, β = 105.31° and γ = 92.39° (Acta Crystallographica C, 2011; COD 2018277). The relaxed volume is 2.6% smaller. In the measured cell, the relaxed fractional coordinates put every atom but H within 0.19 Å of its measured place, and every H within 0.30 Å. A measured place of H is often rough, above all where it was found with X-rays, which hardly see H and put it too near the atom that it is bonded to.", "Measured: volume 10.31 Å³/atom (100 K, diffraction)."], "notes_on_the_results": {"notes": ["DFT reaches this structure both by itself and after a learned potential has taken the relaxation's first steps. No distortion of lower symmetry was looked for, except any that an order of spins or orbitals brings, so the crystal may be unstable against one.", "The strongest bonds, judged by their lengths, form chains, and the shortest contact between those is H–O at 1.57 Å. Between atoms other than H it is O–O at 2.56 Å.", "The relaxed crystal is itself among the listed phases, and the Materials Project or the COD lists a sample in its space group.", "No moments survive from a start with parallel spins.", "The band gap is indirect, from the zone-boundary point k = (0, 0.5, −0.5) to Γ. The least direct gap lies at the zone-boundary point k = (0, 0.5, −0.5). Here k is in the reciprocal axes of the conventional cell."]}, "run_times": {"relaxation_and_ground_state": ["The learned potential PET-MAD, first guess at the structure, which DFT may not use (52 atoms): 24 s on 4 vCPUs (AMD EPYC).", "r²SCAN+rVV10 single point, 2 runs (52 atoms, spin-polarised): 20 s (3×3×3 k-mesh) and 26 s (18 k-points) on 16 vCPUs (Intel Xeon).", "r²SCAN+rVV10 relaxation, 5 runs (52 atoms): from 14 s (3×3×3 k-mesh, 2 steps) to 60 s (18 k-points, 19 steps) on 16 vCPUs (Intel Xeon), summing to 2.5 min.", "r²SCAN+rVV10 single point with band energies, 2 runs (52 atoms, 3×3×3 k-mesh): 20 s (bands at 30 k-points) and 35 s (bands at 92 k-points) on 16 vCPUs (Intel Xeon).", "Together these used 69 vCPU-minutes."]}}